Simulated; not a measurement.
{"series": "On fluorinated monoclinic ZrO₂(-111), with 18.0 F per nm², one Zr atom takes one acnac after another", "what_changes": "their number", "about": "These values are gathered from the members' own records, and the series may have further members that aren't given here. A pair of members is compared in the methods that have both. The methods disagree on it if two put it in opposite orders, each by more than any stated margin, and it's otherwise too close to tell if one is within that margin. Signs are counted likewise. A percentage is null where the mean size is within the margin. Agreement between methods doesn't show that they're right.", "quantities": [{"quantity": "the energy to take up the last ligand from its acid, in eV", "methods_and_checks": ["A model of a step in thermal atomic layer etching. Materials and reagents are varied systematically, so this pair needn't be a known or workable etch. Each value is the energy of its equation's right side less the left, so a large positive one is a very unfavourable step. What isn't in square brackets is a gas. Each gas is the one written molecule, though some would condense or form dimers, as those of Al and Ga do strongly. Plane-wave PAW DFT, with no zero-point terms. Learned potentials proposed the structures, r²SCAN+rVV10 converged them, and any other method is a single point on those. RPBE has no dispersion term, so can put a state that dispersion binds, as it does a large adsorbed molecule, far too high. This sort missed our check against the temperatures at which chlorosilanes and TiCl₄ begin to etch fluoride powders, which tests only an order. Over 17 cases, the energy of an atom's whole removal from one flat face in r²SCAN+rVV10 put 28 of 38 like pairs (74%) in the measured order, where the mark was 75% and chance gives 50%. Those cases rest on seven slabs, and no other ligand or sort of surface was tested. With two or more ligands on the atom, one search alone can miss a far lower form. "], "members": [{"member": "1", "note": "[surface] + Hacnac → [Zr with 1 acnac] + HF. It starts from a rebuilt surface, 0.85 eV below the prepared one in r²SCAN+rVV10, in which the Zr atom has already come out onto the surface, 6.4 Å from its site, and has 6 F as neighbours. An O and an F have also traded sites 8 Å from that atom, which gives 0.2 eV of that gain. With 1 acnac, 1 of the surface's own O has changed site. That state's energy includes this, on which the methods can differ much. acnac is 4-iminopent-2-en-2-olate. The whole face can rebuild to a lower form. Its own record lists a doubt.", "r²SCAN+rVV10": -0.94, "HSE06-D3(BJ)": -1.13, "rev-vdW-DF2": -0.69, "RPBE": 0.68, "ωB97M-V": -1.1}, {"member": "2", "note": "[Zr with 1 acnac] + Hacnac → [Zr with 2 acnac] + HF. It starts from a rebuilt surface, 0.85 eV below the prepared one in r²SCAN+rVV10, in which the Zr atom has already come out onto the surface, 6.4 Å from its site, and has 6 F as neighbours. An O and an F have also traded sites 8 Å from that atom, which gives 0.2 eV of that gain. With 1 acnac, 1 of the surface's own O has changed site. That state's energy includes this, on which the methods can differ much. With 2 acnac, 1 of the surface's own O has changed site. That state's energy includes this, on which the methods can differ much. acnac is 4-iminopent-2-en-2-olate. The whole face can rebuild to a lower form. Its own record lists a doubt.", "r²SCAN+rVV10": -0.47, "HSE06-D3(BJ)": -0.6, "rev-vdW-DF2": -0.35, "RPBE": 0.5, "ωB97M-V": -0.55}, {"member": "3", "note": "[Zr with 2 acnac] + Hacnac → [Zr with 3 acnac] + HF. It starts from a rebuilt surface, 0.85 eV below the prepared one in r²SCAN+rVV10, in which the Zr atom has already come out onto the surface, 6.4 Å from its site, and has 6 F as neighbours. An O and an F have also traded sites 8 Å from that atom, which gives 0.2 eV of that gain. With 2 acnac, 1 of the surface's own O has changed site. That state's energy includes this, on which the methods can differ much. With 3 acnac, 1 of the surface's own O has changed site. That state's energy includes this, on which the methods can differ much. acnac is 4-iminopent-2-en-2-olate. The whole face can rebuild to a lower form. Its own record lists a doubt.", "r²SCAN+rVV10": 0.67, "rev-vdW-DF2": 0.74, "RPBE": 2.01, "ωB97M-V": 0.45}]}, {"quantity": "the energy for the atom to leave with its ligands, in eV", "methods_and_checks": ["A model of a step in thermal atomic layer etching. Materials and reagents are varied systematically, so this pair needn't be a known or workable etch. Each value is the energy of its equation's right side less the left, so a large positive one is a very unfavourable step. What isn't in square brackets is a gas. Each gas is the one written molecule, though some would condense or form dimers, as those of Al and Ga do strongly. Plane-wave PAW DFT, with no zero-point terms. Learned potentials proposed the structures, r²SCAN+rVV10 converged them, and any other method is a single point on those. RPBE has no dispersion term, so can put a state that dispersion binds, as it does a large adsorbed molecule, far too high. This sort missed our check against the temperatures at which chlorosilanes and TiCl₄ begin to etch fluoride powders, which tests only an order. Over 17 cases, the energy of an atom's whole removal from one flat face in r²SCAN+rVV10 put 28 of 38 like pairs (74%) in the measured order, where the mark was 75% and chance gives 50%. Those cases rest on seven slabs, and no other ligand or sort of surface was tested. With two or more ligands on the atom, one search alone can miss a far lower form. "], "members": [{"member": "1", "note": "[Zr with 1 acnac] → [vacancy] + ZrF₃(acnac). It starts from a rebuilt surface, 0.85 eV below the prepared one in r²SCAN+rVV10, in which the Zr atom has already come out onto the surface, 6.4 Å from its site, and has 6 F as neighbours. An O and an F have also traded sites 8 Å from that atom, which gives 0.2 eV of that gain. With 1 acnac, 1 of the surface's own O has changed site. That state's energy includes this, on which the methods can differ much. The whole face can rebuild to a lower form. Its own record lists a doubt.", "r²SCAN+rVV10": 3.44, "HSE06-D3(BJ)": 3.42, "rev-vdW-DF2": 2.73, "RPBE": 0.41, "ωB97M-V": 3.61}, {"member": "2", "note": "[Zr with 2 acnac] → [vacancy] + ZrF₂(acnac)₂. It starts from a rebuilt surface, 0.85 eV below the prepared one in r²SCAN+rVV10, in which the Zr atom has already come out onto the surface, 6.4 Å from its site, and has 6 F as neighbours. An O and an F have also traded sites 8 Å from that atom, which gives 0.2 eV of that gain. With 2 acnac, 1 of the surface's own O has changed site. That state's energy includes this, on which the methods can differ much. The whole face can rebuild to a lower form. Its own record lists a doubt.", "r²SCAN+rVV10": 3.99, "HSE06-D3(BJ)": 4.09, "rev-vdW-DF2": 3.24, "RPBE": 0.34, "ωB97M-V": 4.17}, {"member": "3", "note": "[Zr with 3 acnac] → [vacancy] + ZrF(acnac)₃. It starts from a rebuilt surface, 0.85 eV below the prepared one in r²SCAN+rVV10, in which the Zr atom has already come out onto the surface, 6.4 Å from its site, and has 6 F as neighbours. An O and an F have also traded sites 8 Å from that atom, which gives 0.2 eV of that gain. With 3 acnac, 1 of the surface's own O has changed site. That state's energy includes this, on which the methods can differ much. The whole face can rebuild to a lower form. Its own record lists a doubt.", "r²SCAN+rVV10": 3.83, "HSE06-D3(BJ)": 3.97, "rev-vdW-DF2": 3.07, "ωB97M-V": 4.16}]}, {"quantity": "the energy of the whole removal from this site, in eV", "methods_and_checks": ["A model of a step in thermal atomic layer etching. Materials and reagents are varied systematically, so this pair needn't be a known or workable etch. Each value is the energy of its equation's right side less the left, so a large positive one is a very unfavourable step. What isn't in square brackets is a gas. Each gas is the one written molecule, though some would condense or form dimers, as those of Al and Ga do strongly. Plane-wave PAW DFT, with no zero-point terms. Learned potentials proposed the structures, r²SCAN+rVV10 converged them, and any other method is a single point on those. RPBE has no dispersion term, so can put a state that dispersion binds, as it does a large adsorbed molecule, far too high. This sort missed our check against the temperatures at which chlorosilanes and TiCl₄ begin to etch fluoride powders, which tests only an order. Over 17 cases, the energy of an atom's whole removal from one flat face in r²SCAN+rVV10 put 28 of 38 like pairs (74%) in the measured order, where the mark was 75% and chance gives 50%. Those cases rest on seven slabs, and no other ligand or sort of surface was tested. With two or more ligands on the atom, one search alone can miss a far lower form. "], "members": [{"member": "1", "note": "[surface] + Hacnac → [vacancy] + ZrF₃(acnac) + HF. It starts from a rebuilt surface, 0.85 eV below the prepared one in r²SCAN+rVV10, in which the Zr atom has already come out onto the surface, 6.4 Å from its site, and has 6 F as neighbours. An O and an F have also traded sites 8 Å from that atom, which gives 0.2 eV of that gain. The whole face can rebuild to a lower form. Its own record lists a doubt.", "r²SCAN+rVV10": 2.5, "HSE06-D3(BJ)": 2.29, "rev-vdW-DF2": 2.04, "RPBE": 1.08, "ωB97M-V": 2.51}, {"member": "2", "note": "[surface] + 2 Hacnac → [vacancy] + ZrF₂(acnac)₂ + 2 HF. It starts from a rebuilt surface, 0.85 eV below the prepared one in r²SCAN+rVV10, in which the Zr atom has already come out onto the surface, 6.4 Å from its site, and has 6 F as neighbours. An O and an F have also traded sites 8 Å from that atom, which gives 0.2 eV of that gain. The whole face can rebuild to a lower form. Its own record lists a doubt.", "r²SCAN+rVV10": 2.58, "HSE06-D3(BJ)": 2.36, "rev-vdW-DF2": 2.2, "RPBE": 1.52, "ωB97M-V": 2.51}, {"member": "3", "note": "[surface] + 3 Hacnac → [vacancy] + ZrF(acnac)₃ + 3 HF. It starts from a rebuilt surface, 0.85 eV below the prepared one in r²SCAN+rVV10, in which the Zr atom has already come out onto the surface, 6.4 Å from its site, and has 6 F as neighbours. An O and an F have also traded sites 8 Å from that atom, which gives 0.2 eV of that gain. The whole face can rebuild to a lower form. Its own record lists a doubt.", "r²SCAN+rVV10": 3.09, "HSE06-D3(BJ)": 2.88, "rev-vdW-DF2": 2.76, "RPBE": 2.55, "ωB97M-V": 2.96}], "agreement": {"margin": 0.03, "all methods but RPBE": {"on_each_member's_sign": {"agree": 3, "disagree": 0}, "on_each_pair's_order": {"agree": 2, "disagree": 0, "too_close_to_tell": 1}}, "all methods": {"on_each_member's_sign": {"agree": 3, "disagree": 0}, "on_each_pair's_order": {"agree": 2, "disagree": 0, "too_close_to_tell": 1}}, "HSE06-D3(BJ) against r²SCAN+rVV10": {"on_each_member's_sign": {"agree": 3, "disagree": 0}, "on_each_pair's_order": {"agree": 3, "disagree": 0}, "mean_difference": -0.213, "mean_absolute_difference_as_percent_of_the_mean_size": 7.8, "mean_absolute_difference_in_changes_between_members_as_percent_of_their_mean_size": 1.7}, "rev-vdW-DF2 against r²SCAN+rVV10": {"on_each_member's_sign": {"agree": 3, "disagree": 0}, "on_each_pair's_order": {"agree": 3, "disagree": 0}, "mean_difference": -0.39, "mean_absolute_difference_as_percent_of_the_mean_size": 14.3, "mean_absolute_difference_in_changes_between_members_as_percent_of_their_mean_size": 22.0}, "ωB97M-V against r²SCAN+rVV10": {"on_each_member's_sign": {"agree": 3, "disagree": 0}, "on_each_pair's_order": {"agree": 2, "disagree": 0, "too_close_to_tell": 1}, "mean_difference": -0.0633, "mean_absolute_difference_as_percent_of_the_mean_size": 2.6, "mean_absolute_difference_in_changes_between_members_as_percent_of_their_mean_size": 23.7}, "RPBE against r²SCAN+rVV10": {"on_each_member's_sign": {"agree": 3, "disagree": 0}, "on_each_pair's_order": {"agree": 3, "disagree": 0}, "mean_difference": -1.01, "mean_absolute_difference_as_percent_of_the_mean_size": 37.0, "mean_absolute_difference_in_changes_between_members_as_percent_of_their_mean_size": 149.2}}}]}